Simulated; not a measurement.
{"material": "amorphous Zn₀.₈Al₀.₂O₁.₁ on GaSb", "family": "amorphous insulators on silicon, germanium and other cubic channels", "design": {"channel": "GaSb", "host": "Zn", "guest": "Al", "share": 0.2, "nitrogen": 0}, "what": "one periodic stack of amorphous Zn₀.₈Al₀.₂O₁.₁ and GaSb(001), with two interfaces", "formula": "Al20Ga48Zn80O122Sb40", "method": "A stack is periodic, with two abrupt interfaces on GaSb(001), and has no native oxide, interlayer, hydrogen or fixed charge. Both of the channel's faces end in Ga. The insulator has just enough extra anions to take the electrons of the faces' cut bonds. The insulator was melted and quenched between the faces by the learned potential PET-MAD, with every mass set to 25 u, under restraints that keep the channel whole, its back bonds free of anions, the anions apart and the film unpolarised. Then r²SCAN relaxed it for up to about eight steps at one k-point, with the channel's inner planes held, and lined up the two sides by the potentials at their atoms. The insulator's edges are medians over 6 cells of the glass alone, which PET-MAD quenched and r²SCAN relaxed. They are from PBE0 with 1/ε∞ of exact exchange, in one snapshot of PET-MAD's zero-point and 300 K vibrations. The channel's edges are HSE06's at r²SCAN's lattice, with the valence edge raised as spin–orbit coupling raises r²SCAN's. The code is our DFT code, but for the channel's lattice and spin–orbit shift and the glass's ε∞, which are VASP's.", "check_against_measurements": {"summary": "This method failed its check, against internal photoemission from one group on 12 channels and photoemission from seven groups on silicon. Between channels, a change in the insulator's conduction edge over the channel's valence edge was 0.68 eV off (root mean square), where 0.5 was allowed and predicting no change gives 0.70. A change of insulator was 0.69 eV off for electrons, against 0.64, and 0.87 for holes, against 0.92. Without silica, both were about twice as far off as predicting no change. Against internal photoemission, the conduction edges of insulators other than silica lay 0.5 eV too low on silicon, on average, and 0.5 eV too high on germanium. Barriers for holes were 0.7 eV too high on average, and Al₂O₃'s and HfO₂'s on silicon 0.9 to 2.3 eV too high. Nine of the alloy channels weren't compared, SiGe among them. The channel's gap, which the barrier for electrons subtracts, is unchecked, as are the density, the permittivity and the bonds.", "properties": {}}, "caveats": ["The potential feels no long-range field, and it sets where the ions near the interface end up, and so the interface's dipole. Melting eight pairs again in r²SCAN moved their mean barriers by up to 0.7 eV, and the standard errors leave that out.", "A stack has a gap if r²SCAN gives it over 0.3 eV at its one k-point. The others are averaged in, and the mean is unsound if they are the majority.", "By our own rule, a cell is partly crystallised if its cations' strongest Bragg peak is over half a perfect crystal's. Glassy ones have 0.15 to 0.4 of it, and some lie between.", "The hybrid's gaps of these glasses can miss those of real films by about 2 eV either way. Silica's is 9.9 eV against a measured 8.9 (Afanas'ev and Stesmans, 2000)."], "this_stack": {"electron_barrier_ev": 0.15, "hole_barrier_ev": 3.256, "r2scan_gap_at_one_k_point_ev": 0.584}, "mean_of_all_stacks": {"electron_barrier_ev": 0.014, "hole_barrier_ev": 3.392, "percent_with_a_gap": 80.0}, "partly_crystallised": false, "strongest_bragg_peak_of_the_cations": 0.143, "mean_atom_of_the_channel_faces": {"bonds_to_insulator_anions": 2.0, "bonds_to_insulator_cations": 0.25, "bonds_along_the_face": 0.0, "share_with_under_four_bonds": 0.0}, "largest_force_left_ev_angstrom": 0.075, "quench_ps": 15.0, "structure_from_learned_potential": {"lattice_angstrom": [[12.272, 0.0, 0.0], [0.0, 12.272, 0.0], [0.0, 0.0, 37.476]], "sites_fractional": [["Ga", 0.0354, 0.03, 0.4173], ["Ga", 0.2298, 0.2247, 0.4065], ["Ga", 0.9751, 0.4807, 0.4058], ["Ga", 0.2736, 0.771, 0.4048], ["Ga", 0.4636, 0.9805, 0.4144], ["Ga", 0.7733, 0.2685, 0.4038], ["Ga", 0.5317, 0.5408, 0.4067], ["Ga", 0.7403, 0.7253, 0.413], ["Sb", 0.1246, 0.3741, 0.3688], ["Sb", 0.3739, 0.1191, 0.3678], ["Sb", 0.1213, 0.8805, 0.3706], ["Sb", 0.3809, 0.6296, 0.3658], ["Sb", 0.6224, 0.3778, 0.3683], ["Sb", 0.8844, 0.1176, 0.371], ["Sb", 0.6239, 0.8771, 0.3752], ["Sb", 0.87, 0.6243, 0.3665], ["Ga", 0.0003, 0.2484, 0.3279], ["Ga", 0.247, 0.9977, 0.3273], ["Ga", 0.9991, 0.7517, 0.3285], ["Ga", 0.2506, 0.5002, 0.3278], ["Ga", 0.4984, 0.2498, 0.3281], ["Ga", 0.7475, 0.9969, 0.3303], ["Ga", 0.5074, 0.7576, 0.328], ["Ga", 0.7478, 0.4983, 0.3266], ["Sb", 0.125, 0.125, 0.2865], ["Sb", 0.375, 0.375, 0.2865], ["Sb", 0.125, 0.625, 0.2865], ["Sb", 0.375, 0.875, 0.2865], ["Sb", 0.625, 0.125, 0.2865], ["Sb", 0.875, 0.375, 0.2865], ["Sb", 0.625, 0.625, 0.2865], ["Sb", 0.875, 0.875, 0.2865], ["Ga", 0.0, 0.0, 0.2456], ["Ga", 0.25, 0.25, 0.2456], ["Ga", 0.0, 0.5, 0.2456], ["Ga", 0.25, 0.75, 0.2456], ["Ga", 0.5, 0.0, 0.2456], ["Ga", 0.75, 0.25, 0.2456], ["Ga", 0.5, 0.5, 0.2456], ["Ga", 0.75, 0.75, 0.2456], ["Sb", 0.125, 0.375, 0.2047], ["Sb", 0.375, 0.125, 0.2047], ["Sb", 0.125, 0.875, 0.2047], ["Sb", 0.375, 0.625, 0.2047], ["Sb", 0.625, 0.375, 0.2047], ["Sb", 0.875, 0.125, 0.2047], ["Sb", 0.625, 0.875, 0.2047], ["Sb", 0.875, 0.625, 0.2047], ["Ga", 0.0, 0.25, 0.1637], ["Ga", 0.25, 0.0, 0.1637], ["Ga", 0.0, 0.75, 0.1637], ["Ga", 0.25, 0.5, 0.1637], ["Ga", 0.5, 0.25, 0.1637], ["Ga", 0.75, 0.0, 0.1637], ["Ga", 0.5, 0.75, 0.1637], ["Ga", 0.75, 0.5, 0.1637], ["Sb", 0.125, 0.125, 0.1228], ["Sb", 0.375, 0.375, 0.1228], ["Sb", 0.125, 0.625, 0.1228], ["Sb", 0.375, 0.875, 0.1228], ["Sb", 0.625, 0.125, 0.1228], ["Sb", 0.875, 0.375, 0.1228], ["Sb", 0.625, 0.625, 0.1228], ["Sb", 0.875, 0.875, 0.1228], ["Ga", 0.0027, 0.001, 0.08], ["Ga", 0.245, 0.2533, 0.0808], ["Ga", 0.0084, 0.4964, 0.08], ["Ga", 0.2464, 0.7516, 0.08], ["Ga", 0.5005, 0.0021, 0.0807], ["Ga", 0.7497, 0.2471, 0.0798], ["Ga", 0.5051, 0.4991, 0.0802], ["Ga", 0.7485, 0.7467, 0.0822], ["Sb", 0.1309, 0.3757, 0.0354], ["Sb", 0.3753, 0.1346, 0.0407], ["Sb", 0.1253, 0.8787, 0.0361], ["Sb", 0.3786, 0.627, 0.0407], ["Sb", 0.6326, 0.3772, 0.0364], ["Sb", 0.8831, 0.1294, 0.0385], ["Sb", 0.6259, 0.8703, 0.0414], ["Sb", 0.8728, 0.6182, 0.0412], ["Ga", 0.9995, 0.255, 0.9909], ["Ga", 0.2906, 0.9802, 0.9984], ["Ga", 0.9566, 0.775, 0.0021], ["Ga", 0.2803, 0.4913, 0.996], ["Ga", 0.4699, 0.2906, 0.9977], ["Ga", 0.7682, 0.9829, 0.0035], ["Ga", 0.487, 0.763, 0.9984], ["Ga", 0.8074, 0.4565, 0.9968], ["Al", 0.2979, 0.0051, 0.5376], ["O", 0.4401, 0.6749, 0.6734], ["Zn", 0.7789, 0.0099, 0.7526], ["O", 0.1806, 0.6728, 0.8959], ["Zn", 0.3466, 0.5909, 0.7034], ["O", 0.227, 0.9287, 0.8571], ["Al", 0.347, 0.4791, 0.8574], ["Zn", 0.2932, 0.3789, 0.717], ["Zn", 0.9547, 0.8562, 0.9342], ["O", 0.0398, 0.5595, 0.4419], ["Zn", 0.9342, 0.2676, 0.6378], ["O", 0.074, 0.1832, 0.9582], ["Al", 0.7764, 0.7814, 0.8712], ["O", 0.3381, 0.8895, 0.7845], ["Zn", 0.0212, 0.3703, 0.7971], ["O", 0.3208, 0.6253, 0.7537], ["Zn", 0.0806, 0.6069, 0.941], ["Zn", 0.3803, 0.1476, 0.7411], ["O", 0.8562, 0.8777, 0.9793], ["Zn", 0.5211, 0.2943, 0.641], ["Al", 0.5599, 0.4316, 0.7084], ["O", 0.4706, 0.8287, 0.4938], ["O", 0.4909, 0.826, 0.7235], ["O", 0.2898, 0.27, 0.749], ["O", 0.6129, 0.6549, 0.5216], ["O", 0.1214, 0.1472, 0.4318], ["Zn", 0.7332, 0.5244, 0.6156], ["O", 0.8968, 0.0311, 0.7773], ["Zn", 0.627, 0.1661, 0.4788], ["O", 0.9292, 0.6647, 0.775], ["O", 0.8629, 0.3876, 0.4221], ["Zn", 0.6114, 0.5598, 0.9537], ["O", 0.0422, 0.7522, 0.5629], ["Zn", 0.7918, 0.494, 0.5236], ["O", 0.2547, 0.0011, 0.5827], ["Zn", 0.8327, 0.6624, 0.817], ["O", 0.8777, 0.236, 0.6892], ["Al", 0.7315, 0.966, 0.5423], ["O", 0.9378, 0.2916, 0.8296], ["O", 0.6561, 0.851, 0.56], ["O", 0.7325, 0.7406, 0.7134], ["O", 0.3876, 0.4029, 0.9754], ["Zn", 0.5865, 0.5453, 0.5595], ["O", 0.6714, 0.2676, 0.8286], ["Zn", 0.9528, 0.9276, 0.862], ["Zn", 0.1724, 0.7547, 0.5328], ["O", 0.2405, 0.7085, 0.4485], ["O", 0.016, 0.05, 0.8431], ["Al", 0.9571, 0.5365, 0.753], ["O", 0.5963, 0.2614, 0.5577], ["Al", 0.2993, 0.6451, 0.9221], ["Zn", 0.4045, 0.0705, 0.6555], ["Zn", 0.7539, 0.3282, 0.672], ["O", 0.7029, 0.4538, 0.4832], ["Zn", 0.9518, 0.1465, 0.8083], ["Al", 0.5681, 0.7239, 0.8269], ["Zn", 0.5753, 0.9454, 0.8711], ["O", 0.3769, 0.2682, 0.5501], ["Zn", 0.6908, 0.1758, 0.8708], ["Al", 0.4214, 0.4038, 0.9207], ["Al", 0.9836, 0.3508, 0.531], ["O", 0.0248, 0.4707, 0.5541], ["Zn", 0.3285, 0.8213, 0.4757], ["O", 0.4375, 0.0349, 0.539], ["Zn", 0.7094, 0.4688, 0.7731], ["O", 0.0828, 0.4829, 0.7686], ["O", 0.7621, 0.4198, 0.8845], ["Zn", 0.0037, 0.956, 0.7451], ["O", 0.8583, 0.6344, 0.5172], ["Zn", 0.1802, 0.0776, 0.6938], ["Zn", 0.2071, 0.5667, 0.7895], ["O", 0.7068, 0.7605, 0.8277], ["O", 0.2498, 0.4961, 0.4813], ["O", 0.4444, 0.3791, 0.8675], ["Zn", 0.9558, 0.8852, 0.5635], ["O", 0.2632, 0.4745, 0.6804], ["Zn", 0.7189, 0.8848, 0.6857], ["O", 0.0313, 0.1608, 0.6134], ["Zn", 0.5096, 0.7733, 0.5382], ["O", 0.7284, 0.4609, 0.5693], ["O", 0.8991, 0.3571, 0.978], ["O", 0.1172, 0.6343, 0.8266], ["O", 0.9291, 0.5896, 0.7101], ["O", 0.6474, 0.823, 0.897], ["O", 0.3214, 0.3, 0.9184], ["Zn", 0.1768, 0.8302, 0.8928], ["O", 0.107, 0.2824, 0.5215], ["Zn", 0.5985, 0.7885, 0.6058], ["O", 0.8426, 0.8876, 0.8982], ["O", 0.2011, 0.3522, 0.6009], ["Al", 0.3353, 0.6766, 0.5875], ["O", 0.3502, 0.5206, 0.8126], ["Zn", 0.7677, 0.0882, 0.6214], ["Al", 0.4965, 0.3236, 0.5306], ["Zn", 0.9369, 0.8526, 0.6581], ["O", 0.6749, 0.2, 0.9187], ["O", 0.4897, 0.1872, 0.9619], ["O", 0.2052, 0.0795, 0.805], ["O", 0.7424, 0.2414, 0.4523], ["O", 0.0276, 0.235, 0.767], ["Zn", 0.1736, 0.2186, 0.6265], ["O", 0.7699, 0.2471, 0.625], ["O", 0.0108, 0.9051, 0.6153], ["O", 0.8116, 0.9879, 0.6568], ["Zn", 0.0391, 0.7611, 0.8064], ["Zn", 0.6049, 0.7016, 0.739], ["O", 0.071, 0.9311, 0.9108], ["O", 0.8949, 0.2758, 0.5587], ["Zn", 0.5144, 0.9745, 0.7368], ["O", 0.6471, 0.534, 0.7265], ["O", 0.2305, 0.5866, 0.9597], ["O", 0.0382, 0.0607, 0.7077], ["O", 0.3665, 0.7709, 0.9137], ["O", 0.2591, 0.1398, 0.6573], ["Zn", 0.3604, 0.4031, 0.4574], ["O", 0.79, 0.6482, 0.8866], ["O", 0.9193, 0.7853, 0.8418], ["Zn", 0.8877, 0.8849, 0.4756], ["Zn", 0.9576, 0.5517, 0.6602], ["Zn", 0.5226, 0.7214, 0.904], ["O", 0.3865, 0.9123, 0.656], ["O", 0.1033, 0.8764, 0.7755], ["Al", 0.8008, 0.369, 0.4654], ["O", 0.5291, 0.4314, 0.6606], ["O", 0.8653, 0.4228, 0.756], ["O", 0.5258, 0.1126, 0.7666], ["O", 0.4375, 0.465, 0.7309], ["Zn", 0.7246, 0.8993, 0.9339], ["Zn", 0.8617, 0.528, 0.9101], ["O", 0.998, 0.7238, 0.9579], ["O", 0.6342, 0.6307, 0.4289], ["Zn", 0.1085, 0.9931, 0.5016], ["Zn", 0.9374, 0.6522, 0.471], ["O", 0.2342, 0.8902, 0.5141], ["Zn", 0.526, 0.9706, 0.4996], ["Zn", 0.0569, 0.4278, 0.5996], ["O", 0.3553, 0.8821, 0.4259], ["O", 0.5067, 0.0175, 0.9133], ["O", 0.5575, 0.447, 0.7896], ["O", 0.2975, 0.6608, 0.5425], ["O", 0.2895, 0.268, 0.4508], ["Zn", 0.1715, 0.183, 0.7662], ["Al", 0.1577, 0.0564, 0.8488], ["Zn", 0.6073, 0.1319, 0.807], ["O", 0.5205, 0.6729, 0.783], ["O", 0.3974, 0.8779, 0.9841], ["Al", 0.1612, 0.5996, 0.466], ["Zn", 0.7404, 0.2965, 0.574], ["Zn", 0.9079, 0.0768, 0.6838], ["O", 0.66, 0.0472, 0.8447], ["Zn", 0.5926, 0.5637, 0.4788], ["Zn", 0.3444, 0.1629, 0.9374], ["O", 0.7685, 0.5178, 0.8183], ["Zn", 0.1059, 0.0172, 0.598], ["O", 0.8394, 0.8787, 0.5243], ["Zn", 0.6824, 0.5483, 0.865], ["O", 0.502, 0.2622, 0.4881], ["O", 0.0823, 0.6682, 0.4983], ["O", 0.5569, 0.429, 0.9327], ["O", 0.7861, 0.4838, 0.6596], ["O", 0.0339, 0.0185, 0.5468], ["O", 0.2771, 0.0273, 0.9497], ["Zn", 0.9247, 0.2906, 0.7336], ["Al", 0.475, 0.8151, 0.6751], ["Zn", 0.3978, 0.9174, 0.933], ["O", 0.1831, 0.1492, 0.8832], ["Zn", 0.3545, 0.8841, 0.8358], ["O", 0.4962, 0.8416, 0.8403], ["Zn", 0.279, 0.455, 0.6313], ["O", 0.3713, 0.5498, 0.6057], ["O", 0.965, 0.6971, 0.6425], ["O", 0.2023, 0.4474, 0.8629], ["O", 0.4432, 0.7758, 0.5858], ["O", 0.7575, 0.5056, 0.953], ["O", 0.7985, 0.0476, 0.5737], ["Zn", 0.231, 0.2989, 0.5513], ["Zn", 0.2026, 0.3014, 0.8851], ["Zn", 0.0819, 0.7511, 0.6142], ["Zn", 0.9384, 0.1301, 0.5652], ["Zn", 0.386, 0.7649, 0.7611], ["O", 0.4936, 0.0598, 0.4551], ["O", 0.3662, 0.5338, 0.9028], ["Zn", 0.8096, 0.3696, 0.8384], ["O", 0.9141, 0.8744, 0.709], ["Zn", 0.7669, 0.5878, 0.6977], ["O", 0.6345, 0.306, 0.7067], ["Al", 0.4461, 0.5338, 0.7765], ["O", 0.4686, 0.0948, 0.7018], ["O", 0.0161, 0.5324, 0.9003], ["O", 0.6716, 0.0046, 0.7208], ["Zn", 0.4794, 0.1502, 0.5719], ["O", 0.6683, 0.0352, 0.5069], ["O", 0.247, 0.0982, 0.504], ["Zn", 0.6029, 0.1607, 0.7194], ["O", 0.54, 0.6924, 0.9575], ["O", 0.482, 0.4674, 0.5301], ["Zn", 0.3218, 0.8848, 0.611], ["Zn", 0.8896, 0.7413, 0.7313], ["Zn", 0.1228, 0.074, 0.9282], ["Zn", 0.6928, 0.3555, 0.9252], ["Zn", 0.5515, 0.3695, 0.8327], ["Zn", 0.4954, 0.575, 0.638], ["O", 0.5468, 0.627, 0.8613], ["O", 0.8385, 0.7612, 0.4496], ["Zn", 0.998, 0.618, 0.5422], ["O", 0.2352, 0.7507, 0.61], ["O", 0.6807, 0.0171, 0.9634], ["O", 0.0034, 0.4098, 0.6444], ["O", 0.6126, 0.622, 0.6057], ["O", 0.4728, 0.5003, 0.4495], ["Zn", 0.3856, 0.1569, 0.4809], ["Al", 0.1159, 0.5678, 0.8683], ["Zn", 0.3476, 0.5369, 0.5188], ["O", 0.6025, 0.8362, 0.6541], ["O", 0.249, 0.0454, 0.7384], ["Al", 0.2192, 0.9629, 0.7763], ["Zn", 0.1578, 0.2119, 0.4795], ["Zn", 0.7458, 0.7401, 0.5289], ["Al", 0.5886, 0.1058, 0.9408], ["O", 0.9049, 0.3919, 0.4957], ["O", 0.0064, 0.9734, 0.4624], ["O", 0.4916, 0.1619, 0.6231]]}, "structure_after_r2scan": {"lattice_angstrom": [[12.272, 0.0, 0.0], [0.0, 12.272, 0.0], [0.0, 0.0, 37.476]], "sites_fractional": [["Ga", 0.0323, 0.033, 0.4197], ["Ga", 0.2287, 0.2272, 0.4086], ["Ga", 0.9704, 0.4806, 0.4076], ["Ga", 0.2717, 0.7745, 0.4049], ["Ga", 0.4599, 0.9841, 0.4149], ["Ga", 0.7712, 0.2698, 0.405], ["Ga", 0.5292, 0.5413, 0.4075], ["Ga", 0.7361, 0.7298, 0.4141], ["Sb", 0.1235, 0.3766, 0.3707], ["Sb", 0.3706, 0.1223, 0.3687], ["Sb", 0.1182, 0.8836, 0.3721], ["Sb", 0.3804, 0.6325, 0.3665], ["Sb", 0.6222, 0.38, 0.3693], ["Sb", 0.8842, 0.1204, 0.3725], ["Sb", 0.6221, 0.8805, 0.3765], ["Sb", 0.8669, 0.625, 0.368], ["Ga", 0.0014, 0.2492, 0.3283], ["Ga", 0.2456, 0.9977, 0.3276], ["Ga", 0.9983, 0.7515, 0.329], ["Ga", 0.2512, 0.5012, 0.3281], ["Ga", 0.4991, 0.251, 0.3282], ["Ga", 0.7483, 0.9979, 0.3306], ["Ga", 0.5084, 0.7589, 0.3281], ["Ga", 0.7475, 0.4985, 0.3266], ["Sb", 0.125, 0.125, 0.2865], ["Sb", 0.375, 0.375, 0.2865], ["Sb", 0.125, 0.625, 0.2865], ["Sb", 0.375, 0.875, 0.2865], ["Sb", 0.625, 0.125, 0.2865], ["Sb", 0.875, 0.375, 0.2865], ["Sb", 0.625, 0.625, 0.2865], ["Sb", 0.875, 0.875, 0.2865], ["Ga", 0.0, 0.0, 0.2456], ["Ga", 0.25, 0.25, 0.2456], ["Ga", 0.0, 0.5, 0.2456], ["Ga", 0.25, 0.75, 0.2456], ["Ga", 0.5, 0.0, 0.2456], ["Ga", 0.75, 0.25, 0.2456], ["Ga", 0.5, 0.5, 0.2456], ["Ga", 0.75, 0.75, 0.2456], ["Sb", 0.125, 0.375, 0.2047], ["Sb", 0.375, 0.125, 0.2047], ["Sb", 0.125, 0.875, 0.2047], ["Sb", 0.375, 0.625, 0.2047], ["Sb", 0.625, 0.375, 0.2047], ["Sb", 0.875, 0.125, 0.2047], ["Sb", 0.625, 0.875, 0.2047], ["Sb", 0.875, 0.625, 0.2047], ["Ga", 0.0, 0.25, 0.1637], ["Ga", 0.25, 0.0, 0.1637], ["Ga", 0.0, 0.75, 0.1637], ["Ga", 0.25, 0.5, 0.1637], ["Ga", 0.5, 0.25, 0.1637], ["Ga", 0.75, 0.0, 0.1637], ["Ga", 0.5, 0.75, 0.1637], ["Ga", 0.75, 0.5, 0.1637], ["Sb", 0.125, 0.125, 0.1228], ["Sb", 0.375, 0.375, 0.1228], ["Sb", 0.125, 0.625, 0.1228], ["Sb", 0.375, 0.875, 0.1228], ["Sb", 0.625, 0.125, 0.1228], ["Sb", 0.875, 0.375, 0.1228], ["Sb", 0.625, 0.625, 0.1228], ["Sb", 0.875, 0.875, 0.1228], ["Ga", 0.0027, 0.0016, 0.0802], ["Ga", 0.2457, 0.2523, 0.081], ["Ga", 0.0086, 0.4959, 0.0803], ["Ga", 0.2479, 0.7503, 0.0807], ["Ga", 0.5014, 0.0016, 0.0809], ["Ga", 0.7505, 0.2467, 0.0797], ["Ga", 0.5066, 0.4982, 0.0803], ["Ga", 0.7493, 0.7452, 0.0822], ["Sb", 0.1308, 0.3745, 0.0358], ["Sb", 0.3759, 0.1331, 0.0407], ["Sb", 0.1284, 0.878, 0.0374], ["Sb", 0.3791, 0.6257, 0.0414], ["Sb", 0.6337, 0.3771, 0.0358], ["Sb", 0.8828, 0.1287, 0.0381], ["Sb", 0.6252, 0.8683, 0.0414], ["Sb", 0.8734, 0.6161, 0.0412], ["Ga", 0.0002, 0.2545, 0.9917], ["Ga", 0.2901, 0.9775, 0.9992], ["Ga", 0.9639, 0.7732, 0.0046], ["Ga", 0.2797, 0.4902, 0.9973], ["Ga", 0.47, 0.2884, 0.9981], ["Ga", 0.7692, 0.9789, 0.004], ["Ga", 0.4865, 0.7605, 0.9987], ["Ga", 0.8075, 0.4574, 0.996], ["Al", 0.2949, 0.003, 0.5395], ["O", 0.4365, 0.666, 0.6743], ["Zn", 0.7899, 0.9992, 0.7444], ["O", 0.1772, 0.672, 0.897], ["Zn", 0.3407, 0.5786, 0.7029], ["O", 0.2227, 0.9263, 0.8589], ["Al", 0.3416, 0.4761, 0.8584], ["Zn", 0.2926, 0.3661, 0.7173], ["Zn", 0.9468, 0.8554, 0.937], ["O", 0.0301, 0.5611, 0.4447], ["Zn", 0.9189, 0.2862, 0.6334], ["O", 0.0781, 0.1853, 0.9588], ["Al", 0.7757, 0.7787, 0.8689], ["O", 0.3259, 0.877, 0.7849], ["Zn", 0.0103, 0.3638, 0.7962], ["O", 0.3136, 0.6129, 0.7535], ["Zn", 0.0786, 0.6049, 0.9423], ["Zn", 0.3747, 0.1377, 0.7423], ["O", 0.8664, 0.8783, 0.9835], ["Zn", 0.5707, 0.2886, 0.6271], ["Al", 0.5544, 0.419, 0.7066], ["O", 0.4599, 0.8264, 0.4961], ["O", 0.4807, 0.818, 0.7245], ["O", 0.2908, 0.263, 0.7515], ["O", 0.6054, 0.6527, 0.5231], ["O", 0.1228, 0.1476, 0.4345], ["Zn", 0.7271, 0.521, 0.6176], ["O", 0.9058, 0.0413, 0.7688], ["Zn", 0.623, 0.1604, 0.4797], ["O", 0.9162, 0.6584, 0.7771], ["O", 0.8632, 0.3838, 0.4258], ["Zn", 0.6081, 0.5543, 0.9542], ["O", 0.0401, 0.7482, 0.5655], ["Zn", 0.7907, 0.4948, 0.5245], ["O", 0.2491, 0.9969, 0.5843], ["Zn", 0.8223, 0.6475, 0.8191], ["O", 0.8877, 0.2361, 0.6859], ["Al", 0.7229, 0.9655, 0.5451], ["O", 0.9282, 0.2817, 0.8281], ["O", 0.6496, 0.8474, 0.562], ["O", 0.7185, 0.7328, 0.7131], ["O", 0.3877, 0.4022, 0.9767], ["Zn", 0.5813, 0.5413, 0.5602], ["O", 0.6598, 0.2572, 0.8297], ["Zn", 0.9496, 0.9296, 0.8654], ["Zn", 0.1687, 0.7572, 0.5344], ["O", 0.2341, 0.7121, 0.4486], ["O", 0.0128, 0.0467, 0.8426], ["Al", 0.9468, 0.532, 0.7542], ["O", 0.5852, 0.2787, 0.5721], ["Al", 0.2963, 0.6435, 0.9231], ["Zn", 0.4162, 0.0642, 0.6553], ["Zn", 0.7546, 0.3265, 0.6775], ["O", 0.7036, 0.459, 0.4834], ["Zn", 0.9497, 0.1389, 0.8061], ["Al", 0.5615, 0.7153, 0.8263], ["Zn", 0.5699, 0.9352, 0.8696], ["O", 0.3747, 0.2528, 0.5612], ["Zn", 0.6834, 0.1658, 0.8716], ["Al", 0.4164, 0.4016, 0.922], ["Al", 0.9801, 0.3439, 0.5364], ["O", 0.0214, 0.4703, 0.5549], ["Zn", 0.3204, 0.8232, 0.4758], ["O", 0.4359, 0.0201, 0.5428], ["Zn", 0.6967, 0.4558, 0.7714], ["O", 0.0727, 0.4812, 0.7704], ["O", 0.7576, 0.4137, 0.8841], ["Zn", 0.0058, 0.9505, 0.7396], ["O", 0.8544, 0.6365, 0.5187], ["Zn", 0.191, 0.0386, 0.6891], ["Zn", 0.1983, 0.5622, 0.7909], ["O", 0.6995, 0.7534, 0.8262], ["O", 0.2424, 0.5023, 0.4823], ["O", 0.4354, 0.3729, 0.8687], ["Zn", 0.9517, 0.8789, 0.5655], ["O", 0.26, 0.4593, 0.6804], ["Zn", 0.715, 0.8866, 0.6839], ["O", 0.0149, 0.1496, 0.6233], ["Zn", 0.5016, 0.7717, 0.5403], ["O", 0.7275, 0.4631, 0.5703], ["O", 0.9008, 0.3579, 0.9786], ["O", 0.1091, 0.6345, 0.8278], ["O", 0.919, 0.5895, 0.7121], ["O", 0.6452, 0.8124, 0.8954], ["O", 0.3133, 0.3001, 0.921], ["Zn", 0.1687, 0.8284, 0.8942], ["O", 0.1019, 0.2754, 0.525], ["Zn", 0.5924, 0.7823, 0.6073], ["O", 0.8367, 0.8814, 0.8998], ["O", 0.1932, 0.3361, 0.6033], ["Al", 0.328, 0.6711, 0.5905], ["O", 0.3426, 0.516, 0.8134], ["Zn", 0.7056, 0.0871, 0.6251], ["Al", 0.4856, 0.3182, 0.5397], ["Zn", 0.946, 0.8632, 0.6641], ["O", 0.6724, 0.194, 0.9194], ["O", 0.4859, 0.183, 0.9621], ["O", 0.2031, 0.0715, 0.8051], ["O", 0.7331, 0.2402, 0.4533], ["O", 0.03, 0.2334, 0.765], ["Zn", 0.1629, 0.2076, 0.6311], ["O", 0.7409, 0.2563, 0.6288], ["O", 0.0025, 0.9043, 0.6165], ["O", 0.7963, 0.0015, 0.6563], ["Zn", 0.0257, 0.7595, 0.8069], ["Zn", 0.5929, 0.6915, 0.7385], ["O", 0.0629, 0.9303, 0.9119], ["O", 0.9024, 0.2767, 0.5709], ["Zn", 0.5113, 0.9648, 0.738], ["O", 0.6376, 0.5243, 0.7257], ["O", 0.2293, 0.585, 0.9609], ["O", 0.0428, 0.9976, 0.6905], ["O", 0.3655, 0.768, 0.9146], ["O", 0.2645, 0.1274, 0.6563], ["Zn", 0.3505, 0.4134, 0.4576], ["O", 0.7946, 0.6392, 0.8789], ["O", 0.9095, 0.7943, 0.8414], ["Zn", 0.879, 0.8922, 0.4783], ["Zn", 0.953, 0.5567, 0.6625], ["Zn", 0.5186, 0.7149, 0.9039], ["O", 0.3772, 0.9066, 0.6586], ["O", 0.0928, 0.8704, 0.7743], ["Al", 0.7955, 0.3639, 0.4678], ["O", 0.5332, 0.4137, 0.6585], ["O", 0.8601, 0.4137, 0.7551], ["O", 0.5149, 0.0986, 0.7684], ["O", 0.4328, 0.4547, 0.7298], ["Zn", 0.7105, 0.9024, 0.9307], ["Zn", 0.8574, 0.5242, 0.9088], ["O", 0.002, 0.7247, 0.9598], ["O", 0.6298, 0.6341, 0.4297], ["Zn", 0.0988, 0.998, 0.5054], ["Zn", 0.9305, 0.6597, 0.4716], ["O", 0.2252, 0.8945, 0.5153], ["Zn", 0.5198, 0.9671, 0.4999], ["Zn", 0.066, 0.4332, 0.6001], ["O", 0.3526, 0.8851, 0.4272], ["O", 0.5105, 0.0076, 0.9138], ["O", 0.5454, 0.4358, 0.7896], ["O", 0.2874, 0.6573, 0.5457], ["O", 0.2896, 0.2714, 0.4536], ["Zn", 0.1704, 0.1759, 0.7663], ["Al", 0.1543, 0.0535, 0.849], ["Zn", 0.6012, 0.1205, 0.8073], ["O", 0.5115, 0.6627, 0.7829], ["O", 0.3969, 0.876, 0.985], ["Al", 0.1535, 0.6054, 0.4668], ["Zn", 0.743, 0.3021, 0.5764], ["Zn", 0.927, 0.0843, 0.6681], ["O", 0.6587, 0.0374, 0.845], ["Zn", 0.5931, 0.5687, 0.4784], ["Zn", 0.3356, 0.1638, 0.9405], ["O", 0.7561, 0.502, 0.8166], ["Zn", 0.1011, 0.012, 0.5995], ["O", 0.8345, 0.8813, 0.5282], ["Zn", 0.6754, 0.5382, 0.8638], ["O", 0.504, 0.2484, 0.4994], ["O", 0.077, 0.6764, 0.4991], ["O", 0.5534, 0.4236, 0.9332], ["O", 0.7844, 0.4807, 0.6609], ["O", 0.0228, 0.0216, 0.5508], ["O", 0.2752, 0.0243, 0.9505], ["Zn", 0.9265, 0.2853, 0.7316], ["Al", 0.4676, 0.8074, 0.6762], ["Zn", 0.3957, 0.9146, 0.9338], ["O", 0.1782, 0.1479, 0.8832], ["Zn", 0.3459, 0.8759, 0.836], ["O", 0.4878, 0.832, 0.8401], ["Zn", 0.2809, 0.4372, 0.6314], ["O", 0.3642, 0.5437, 0.6079], ["O", 0.9651, 0.7058, 0.6485], ["O", 0.1971, 0.4465, 0.8646], ["O", 0.4359, 0.7704, 0.588], ["O", 0.7568, 0.5057, 0.952], ["O", 0.771, 0.0588, 0.577], ["Zn", 0.2276, 0.2712, 0.5544], ["Zn", 0.1984, 0.2998, 0.8866], ["Zn", 0.0766, 0.7505, 0.617], ["Zn", 0.9183, 0.1189, 0.5739], ["Zn", 0.3765, 0.754, 0.7612], ["O", 0.489, 0.0623, 0.4568], ["O", 0.3631, 0.5318, 0.9037], ["Zn", 0.7984, 0.3568, 0.8375], ["O", 0.8821, 0.8747, 0.7133], ["Zn", 0.7569, 0.5847, 0.6978], ["O", 0.6366, 0.2992, 0.7117], ["Al", 0.4364, 0.5242, 0.7761], ["O", 0.4625, 0.0878, 0.7032], ["O", 0.0121, 0.5317, 0.9017], ["O", 0.6619, 0.9992, 0.7212], ["Zn", 0.4773, 0.1296, 0.5765], ["O", 0.6629, 0.0287, 0.508], ["O", 0.2476, 0.1057, 0.5088], ["Zn", 0.5981, 0.1523, 0.7197], ["O", 0.5382, 0.688, 0.9579], ["O", 0.4667, 0.4601, 0.5358], ["Zn", 0.3177, 0.8807, 0.6126], ["Zn", 0.8696, 0.736, 0.7341], ["Zn", 0.1184, 0.0731, 0.9284], ["Zn", 0.6878, 0.3499, 0.9245], ["Zn", 0.5396, 0.3597, 0.8328], ["Zn", 0.492, 0.5614, 0.6394], ["O", 0.5422, 0.6192, 0.8613], ["O", 0.8282, 0.7679, 0.4527], ["Zn", 0.9966, 0.6174, 0.5419], ["O", 0.2301, 0.7467, 0.6135], ["O", 0.6794, 0.0118, 0.964], ["O", 0.9986, 0.4201, 0.6432], ["O", 0.6065, 0.6164, 0.607], ["O", 0.4715, 0.4999, 0.4509], ["Zn", 0.3836, 0.1613, 0.4816], ["Al", 0.111, 0.5673, 0.8694], ["Zn", 0.3389, 0.535, 0.5211], ["O", 0.5938, 0.8338, 0.655], ["O", 0.235, 0.0368, 0.738], ["Al", 0.21, 0.9542, 0.7764], ["Zn", 0.1542, 0.2132, 0.4814], ["Zn", 0.7392, 0.7394, 0.5303], ["Al", 0.5852, 0.1009, 0.9415], ["O", 0.888, 0.3682, 0.503], ["O", 0.9989, 0.9809, 0.4656], ["O", 0.5362, 0.1266, 0.6248]]}, "definitions": "The barrier for holes is the channel's valence edge less the insulator's, and that for electrons is the insulator's conduction edge less the channel's. By our own rule, the glass's valence edge passes over one filled level for every 20 anions, which in oxides usually puts it 0.2 to 0.7 eV under the highest, and with nitrogen can put it further. Its conduction edge passes over up to as many empty levels that are spread over fewer than ten atoms.", "run_times": ["r²SCAN and HSE06 on the channel's crystal in our DFT code (8 atoms): 64 s on 16 vCPUs (AMD EPYC).", "melt, quench and vibrations of the glass with PET-MAD, 6 runs (147 atoms): 2,968 to 3,508 s each on 4 vCPUs (AMD EPYC, Intel Xeon).", "r²SCAN relaxation of the glass in our DFT code, 6 runs (147 atoms): 330 to 1,006 s each on 16 vCPUs (Intel Xeon).", "levels of the glass in our DFT code, once with HSE06 and twice with dielectric-dependent PBE0, 6 runs (147 atoms): 983 to 1,627 s each on 16 vCPUs (Intel Xeon).", "melt and quench of the insulator on the channel with PET-MAD, 10 runs (310 atoms): 1,059 to 1,862 s each on 16 vCPUs (AMD EPYC, Intel Xeon).", "r²SCAN relaxation of the stack in our DFT code, 10 runs (310 atoms): 411 to 1,276 s each on 16 vCPUs (AMD EPYC, Intel Xeon)."]}